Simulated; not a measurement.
{"formula": "BaDy2PdO5", "space_group": "P4/mbm", "property": "point defect", "of": {"defect": "Mg on Dy's site"}, "method": {"name": "r²SCAN supercell at one k-point, searched from several starting structures in PBEsol, corrected for its size, and set against HSE06's band edges", "program": "VASP 6.6.1, with our DFT code for the band edges and the permittivity, and pydefect 0.10.1 for the correction", "known_error": "Twenty-four acceptors' levels were 0.26 eV from measured ones on average, and mostly too deep, and localised holes were up to 0.8 eV too deep; formation energies were 0.5 eV off for Schottky and Frenkel pairs, nearly all in halides, and a like calculation of neutral oxygen vacancies was 0.8 eV off."}, "notes": ["Charges from +1 to −1 were calculated, in a supercell of 72 atoms whose images lie 10.9 Å apart. There, at one mean-value k-point, away from Γ, VASP relaxed eight defect structures with PBEsol, and then, with r²SCAN, the best at each charge that the defect held. A relaxation stops, often at its first step in the second functional, once it is predicted to gain under 4 meV more in the first or 8 meV in the second, and that gain is counted. One that runs out of steps may have up to 50 meV left. The size correction (after Kumagai and Oba) uses a static permittivity of 23.", "Aligned by the mean electrostatic potential, HSE06's valence-band top lies 0.80 eV below r²SCAN's, and its conduction-band bottom 0.60 eV above r²SCAN's, whose gap is 2.49 eV with the supercell's settings. The 4f electrons of Dy are held in the core, so any band edge, level or trapping that they would bring is left out. Unless it is said below, a deep level stays put while those edges move, so its depth changes by that edge's shift.", "Only the nearest neighbours are listed, so longer bonds may be left out. In such a compound of Pd, HSE06's gap may be too wide as well as too narrow, and the levels' depths err with it. The edges' error also passes into the formation energies of charged states, and of those with a shallow or localised carrier.", "The remaining notes are on the crystal's structure and ground state.", "Dy is calculated as trivalent, with its 4f electrons held in the core, so their moment and levels are left out. Its PAW file is pslibrary's, regenerated with an added f projector that was set by agreement with VASP.", "The gap in r²SCAN is usually too narrow, but the 4f levels that are left out, above all Pr's and Tb's, can really lie inside a wide gap, and make the real one narrower still."], "caution": "Some of these results are doubtful; see the notes after them.", "values": {"host_band_gap_eV": 3.89, "stable_charges": [0, -1], "further_charges_may_be_stable": true, "transition_levels": [{"charges": "0/-1", "above_valence_band_eV": 0.64, "below_conduction_band_eV": 3.25, "kind": "hole localised at the defect"}], "formation_energy_with_fermi_level_at_valence_band_top_eV": {"0": 1.91, "-1": 2.55}, "formation_energy_with_fermi_level_in_mid_gap_eV": 0.61, "growth_for_these_energies": {"favours_the_defect": "most", "chemical_potentials_from_elements_at_0_K_eV": {"Mg": -4.85, "Dy": -8.14}, "in_equilibrium_with": ["O₂ gas at 1000 K and 1 bar", "solid MgO from the Materials Project", "solid Ba₄Pd₃O₉ (structure by analogy)", "solid DyPd₂O₄ (structure by analogy)"]}, "unpaired_electrons_outside_4f_shells": {"0": 1, "-1": 0}, "capture_of_a_carrier": {"charge_before": 0, "captures": "electron", "zero_phonon_line_eV": 3.25, "relaxation_energy_eV": 0.61, "mean_phonon_energy_meV": 72, "huang_rhys_factor": null, "classical_barrier_to_nonradiative_capture_eV": 2.84, "emission_peak_if_radiative_eV": 2.64, "emission_width_at_300_K_eV": 0.53}}, "structure": {"cell": {"a": 6.512, "c": 5.855}, "sites": [["Ba", "2a", 0, 0, 0], ["Dy", "4h", 0.1731, 0.6731, 0.5], ["Pd", "2d", 0, 0.5, 0], ["O", "2b", 0, 0, 0.5], ["O", "8k", 0.3591, 0.8591, 0.259]], "relaxed_in": "r²SCAN", "starting_structure": "a measured one from the Crystallography Open Database"}, "ground_state": {"method": "r²SCAN", "program": "our DFT code", "energy_above_hull_meV_per_atom": 0, "magnetic_order_without_4f_moments": "none"}, "notes_on_the_results": {"notes": ["At the level (0/−1) the hole is localised on a single Pd (one with 4 O neighbours). Its energy is taken from the orbital that it empties, in the distorted cell with that orbital filled, since r²SCAN would spread it out, and moves with the valence-band top from r²SCAN to HSE06. It isn't known whether the defect can turn positive, since no starting structure put a second hole into the first one's distortion.", "At a charge of −1, it has 6 O at 2.04 to 2.63 Å, where Dy had 8 O at 2.22 to 2.49 Å (of which 2 O are now 2.80 to 2.85 Å away), and lies 0.3 Å off the site. At a charge of 0 the defect has the localised hole. 51% of its orbital is on one Pd, with 35% in all on two O nearby. The Pd's 4 bonds to O, of 1.99 Å, change by between −0.08 and +0.01 Å.", "At a charge of 0 the defect can capture an electron from the conduction-band bottom, which frees 3.25 eV. The atoms then move, by 3.4 amu^½ Å in mass-weighted distance, and give 0.61 eV to phonons, so the emission peaks at 2.64 eV. Of that relaxation, 0.27 eV is the correction for the cell's size, mostly for the ions' polarisation beyond it. The motion and its forces are only those within the cell. By the forces that set off that motion, the phonons' mean energy is 72 meV, and so the Huang–Rhys factor is 8.5. That makes the band 0.49 eV wide at half its height in the cold, and 0.53 eV at 300 K. The two states' parabolas cross 2.8 eV up, which is the classical barrier to capture without light. Any error in HSE06's gap passes into these energies. Stiff modes rule the phonons' mean energy, and far softer ones the atoms' motion, so that Huang–Rhys factor can't be trusted. The electron is taken from its band's edge, though by this method it first traps itself in this crystal, by 0.88 eV, which would lower the zero-phonon line by as much. In our tests in GaN, this method's emission peaks were 0.15 to 0.9 eV too low.", "By this method a hole also traps itself in the perfect crystal, by 0.41 eV, so no more than the rest of its depth binds it to the defect.", "O₂ is taken as no richer than at 1000 K and 1 bar, and all else is at 0 K. With the Fermi level less than 1.34 eV below the conduction-band bottom its energy is below zero, so it would form until it had pushed the Fermi level back."]}, "run_times": {"this_property": ["Our DFT code, r²SCAN single point (18 atoms, 36 k-points): 13 s on 4 vCPUs (Intel Xeon).", "Our DFT code, HSE06 single point with band energies (18 atoms, 36 k-points, bands at 6 k-points): 2.6 min on 16 vCPUs (Intel Xeon).", "Our DFT code, r²SCAN single point with band energies (18 atoms, 5×5×5 k-mesh, bands at 4 k-points): 21 s on 4 vCPUs (Intel Xeon).", "Our DFT code, r²SCAN DFPT Γ-point phonons, permittivity and Born charges with their ground state (18 atoms, 54 k-points, 96-point k-mesh for the field's response in a reduced basis): 4.4 min on 16 vCPUs (AMD EPYC).", "pydefect, finite-size charge corrections, 16 runs: 2 to 4 s each on 4 vCPUs, summing to 44 s.", "Its runs, timed or not, include those on the perfect crystal, and any on an element, but not those behind its hull of competing phases."]}}